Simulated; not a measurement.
{"formula": "Au3Sn2Bi3", "space_group": "Cmcm", "property": "relaxed structure and formation energy", "method": {"name": "r²SCAN+rVV10", "program": "our DFT code"}, "notes": ["A learned potential took the relaxation's first steps, and DFT finished it. No distortion of lower symmetry was looked for, except any that an order of spins or orbitals brings, so the crystal may be unstable against one.", "The values with spin–orbit coupling rest on a further run, with no atom moved. All the others leave it out. In our tests on six compounds, our DFT code and VASP differed by 0.01 eV per atom on average in the coupling's effect on the formation energy.", "The hull is built from a list of measured and predicted phases of these elements, in the same method. Most of those were relaxed by a learned potential and then loosely by DFT, which in a few left the potential's cell as it was.", "In our tests the cohesive energies of 22 transition metals missed by 0.4 eV per atom on average, and a compound carries its elements' errors in proportion.", "Without spin–orbit coupling, which lowers free atoms of Tl, Pb, Bi and Po, the cohesive energy is too high.", "The states at the Fermi level are averaged over about 0.1 eV.", "A label such as Au1 counts that element's sites, in the structure's order.", "The formation energy is relative to fcc Au, grey Sn and rhombohedral Bi.", "Our list of phases has no other structure of this formula, so none was compared."], "structure": {"cell": {"a": 4.159, "b": 12.797, "c": 15.029}, "sites": [["Au", "4c", 0, 0.1624, 0.25], ["Au", "8f", 0, 0.1031, 0.5372], ["Sn", "8f", 0, 0.2672, 0.0913], ["Bi", "4c", 0, 0.9228, 0.25], ["Bi", "8f", 0, 0.45, 0.6178]], "relaxed_in": "r²SCAN+rVV10", "before_relaxation": {"source": "a calculated one from the Alexandria database", "space_group": "Cmcm", "cell": {"a": 4.232, "b": 13.054, "c": 15.107}, "sites": [["Au", "4c", 0, 0.1556, 0.25], ["Au", "8f", 0, 0.1032, 0.5382], ["Sn", "8f", 0, 0.2675, 0.093], ["Bi", "4c", 0, 0.9212, 0.25], ["Bi", "8f", 0, 0.4493, 0.616]]}}, "values": {"formation_energy_eV_per_atom": 0.016, "energy_above_hull_meV_per_atom": 85, "cohesive_energy_eV_per_atom": 3.24, "band_gap_eV": 0.0, "states_at_fermi_level_per_eV_per_atom": 0.39, "unenhanced_sommerfeld_coefficient_mJ_per_K2_per_mol_of_atoms": 0.93, "density_g_per_cm3": 12.08, "volume_Å3_per_atom": 25.0, "magnetic_order": "none", "formation_energy_with_spin_orbit_eV_per_atom": 0.031, "band_gap_with_spin_orbit_eV": 0.0, "states_at_fermi_level_with_spin_orbit_per_eV_per_atom": 0.37, "dimensions_of_bonding": 3, "is_polar": false, "nearest_neighbours_Å": {"Au–Sn": 2.74, "Au–Bi": 3.07}, "neighbours": {"Au1": "2 Sn at 2.74 Å (121° apart) and 5 Bi (1 at 3.07 and 4 at 3.22 Å)", "Au2": "3 Sn (2 at 2.78 and 1 at 2.85 Å), 1 Au at 2.87 Å and 5 Bi (2 at 3.10, 2 at 3.20 and 1 at 3.22 Å)", "Sn": "4 Au (1 at 2.74, 2 at 2.78 and 1 at 2.85 Å), 2 Sn at 3.47 Å and 5 Bi (2 at 3.49, 1 at 3.64 and 2 at 3.74 Å)", "Bi1": "3 Au (1 at 3.07 and 2 at 3.22 Å), 4 Bi at 3.31 Å and 4 Sn at 3.74 Å", "Bi2": "6 Au (2 at 3.10, 2 at 3.20 and 2 at 3.22 Å), 2 Bi at 3.31 Å and 3 Sn (2 at 3.49 and 1 at 3.64 Å)"}, "lowest_mixture_of_other_formulas": [{"formula": "AuSn", "space_group": "P6_3/mmc", "share_of_atoms": 0.5, "formation_energy_eV_per_atom": -0.135, "structure_is_from": "the Materials Project"}, {"formula": "AuBi2", "space_group": "Pa-3", "share_of_atoms": 0.375, "formation_energy_eV_per_atom": -0.003, "structure_is_by_analogy": true}, {"formula": "Bi", "share_of_atoms": 0.125}], "energy_above_that_mixture_meV_per_atom": 85}, "notes_on_the_results": {"notes": ["No lower state came from starting with parallel spins."], "on_the_method": {"known_error": "On compounds with a large volume per atom in our tests, it missed measured formation enthalpies by 0.06 eV per atom and volumes by 1.7% on average. Its competing phases and elements may have used any of our builds. Put on one zero, their energies agreed within 0.13 meV per atom in nine of ten, but about one magnetic run in fifty ended in another state."}}, "run_times": {"relaxation_and_ground_state": ["The learned potential PET-MAD, first guess at the structure, which DFT may not use (16 atoms): 8 s on 4 vCPUs (AMD EPYC).", "Our DFT code, r²SCAN+rVV10 single point, 2 runs (16 atoms): 24 s (24 k-points, spin-polarised) and 24 s (96 k-points, light settings) on 4 vCPUs (AMD EPYC).", "Our DFT code, r²SCAN+rVV10 single point, 3 runs (16 atoms): from 16 s (240 k-points) to 31 s (96 k-points, spin-polarised, light settings) on 16 vCPUs (Intel Xeon), summing to 63 s.", "Our DFT code, r²SCAN+rVV10 relaxation, 2 runs (16 atoms): 16 s (96 k-points, 5 steps) and 33 s (240 k-points, 6 steps) on 16 vCPUs (Intel Xeon).", "Our DFT code, r²SCAN+rVV10 single point with band energies (16 atoms, 180 k-points, bands at 130 k-points): 34 s on 16 vCPUs (Intel Xeon).", "Our DFT code, r²SCAN+rVV10 single point with density of states (16 atoms, 54 k-points, 432-point k-mesh for the density of states): 17 s on 16 vCPUs (Intel Xeon).", "Our DFT code, r²SCAN+rVV10+SOC single point with density of states (16 atoms, 54 k-points, 432-point k-mesh for the density of states): 72 s on 16 vCPUs (AMD EPYC).", "Together these used 66 vCPU-minutes."]}}